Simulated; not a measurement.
{"formula": "La6YAg2", "space_group": "C2/m", "property": "orbital make-up of the electronic states", "method": {"name": "r²SCAN, with Löwdin's projections of the states", "program": "our DFT code", "known_error": "In our tests on 61 crystals, our DFT code and VASP agreed within 0.05 eV on a centre and 1 point on a share nine times in ten, but another choice of orbitals often changes a share by 10 to 60% of itself, and typically moves a centre by 0.1 eV, or by 0.3 for an early metal's d and 0.7 for a metal's p."}, "notes": ["Our DFT code projects the states on free atoms' orbitals, made orthogonal by Löwdin's method, and our own script averages over energy, so counts and shares are approximate."], "caution": "The crystal's structure or ground state is in some doubt; see the notes after the results.", "structure": {"cell": {"a": 13.169, "b": 3.796, "c": 12.364, "beta": 107.73}, "sites": [["La", "4i", 0.0307, 0, 0.3285], ["La", "4i", 0.3078, 0, 0.4038], ["La", "4i", 0.3116, 0, 0.1255], ["Y", "2a", 0, 0, 0], ["Ag", "4i", 0.3662, 0, 0.8202]], "relaxed_in": "r²SCAN", "starting_structure": "a calculated one from the Alexandria database"}, "values": {"filled_shells": null, "shares_at_the_fermi_level_percent": null}, "ground_state": {"method": "r²SCAN", "program": "our DFT code", "energy_above_hull_meV_per_atom": 7, "magnetic_order": "ferrimagnetic", "kind_of_order_is_decided_in_this_method": false}, "notes_on_the_results": {"notes": ["A run for this analysis departs from the ground state's: a moment differs by 0.19 μB. So one of the two isn't converged, or they are in different states. For that reason its figures, which follow, don't count as the crystal's values. Filled states per atom, of the shells that this analysis covers, with their centre, and in brackets their mean energies around the 10% and the 90% mark: La 5d, 2.3 electrons at −0.88 eV (−2.62 to −0.16); La 4f, 0.1 electrons at −0.62 eV (−2.84 to −0.08); Y 4d, 1.9 electrons at −1.26 eV (−4.32 to −0.16); Ag 4d, 9.7 electrons at −5.02 eV (−5.20 to −4.87). Energies are from the Fermi level, and states are counted down to −12 eV, or −17 for La 5d and Y 4d. A shell may have gaps between its marks, and a little weight in a distant band can pull either one far out. The d shells of La and Y are wide enough to take in part of their neighbours' states, so their counts can be too high. The f shell of La is empty in the free atom, so what is counted in it is mixed in from other states, and depends much on the projection.", "A run for this analysis departs from the ground state's: a moment differs by 0.19 μB. So one of the two isn't converged, or they are in different states. For that reason its figures, which follow, don't count as the crystal's values. States at the Fermi level, per eV and per atom of each element: La 5d 1.047, La 4f 0.100, Y 4d 0.894 and Ag 4d 0.060. So the states there are 69% La 5d, 7% La 4f, 10% Y 4d, 1% Ag 4d and 13% in other orbitals. The d shells of La and Y are wide enough to take in part of their neighbours' states, so their shares can be too high. The f shell of La is empty in the free atom, so its share depends much on the projection. All the states, of both spins, per eV and atom: 1.014 at the Fermi level. Below it they average 1.369 over 0.3 eV and 1.226 over 1.5 eV, and above it 1.101 and 1.389. Within 1.5 eV of the Fermi level, and averaged over about 0.1 eV, that density is highest (2.41) at the upper end of that range. It is lowest (0.78) at the lower end of that range.", "The remaining notes are on the crystal's structure and ground state.", "The magnetic order is undecided, since the lowest states are too close to rank with confidence. DFT often gives a metal weak moments that the real one lacks, so this one's may not be real."]}, "run_times": {"this_property": ["Our DFT code, r²SCAN single point with density of states, 2 runs (9 atoms, 10×10×10 k-mesh, 18×18×18 k-mesh for the density of states, spin-polarised): 12 min each on 16 vCPUs (AMD EPYC).", "Our DFT code, r²SCAN single point with density of states, 2 runs (9 atoms, 15×15×15 k-mesh, 18×18×18 k-mesh for the density of states, spin-polarised): 15 to 19 min each on 32 vCPUs (AMD EPYC).", "Together these used 24 vCPU-hours."]}}